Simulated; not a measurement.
{"material": "K(110) on Mo₂C(111) (ζ-Fe₂N structure)", "family": "metal films on conducting carbides and nitrides", "design": {"metal": "K(110)", "substrate": "Mo2C(111)"}, "interface": "K(110) on Mo₂C(111) (ζ-Fe₂N structure)", "metal_structure": "bcc", "model": "A clean film on a clean face, at 0 K. It is strained to a common cell with at least six of its atoms to a layer, and never to a smaller one or a multiple of that, even where the two lattices match, so it usually meets the face at many different sites. The work of adhesion is the work to part them, or twice the metal's surface energy if that is less. The contact angle follows from it by the Young–Dupré equation.", "method": "r²SCAN+rVV10 with PAW at 450 eV, in the DFT code. The learned potential PET-MAD searched for the face's reconstruction and the film's placing, and DFT relaxed the lowest that it found, with the ceramic's lower half held and the film's outer layers rigid. There is no dipole correction. Each material's crystal and surface energy, and an insulator's band edges, were calculated once beforehand, and aren't among this design's timed runs.", "check_against_measurements": {"summary": "The work of adhesion was compared with published wetting, mostly read at second hand (Samsonov 1980, Xiao 1996, Nicholas 1998, Frage 2002, and others). Nearly all is of liquid drops, whose works were divided by 0.78, the median ratio of the liquids' measured tensions to the calculated surface energies. Only six pairs on these crystals were scored, too few for a verdict. Changes between Ag, Cu, Co and Ni on TiN were 0.89 J/m² off, against 1.68 for predicting none. The one change of substrate was 2.7 J/m² off, against a single doubtful angle for Co on ZrN, so the least change is supported only for a change of metal. On TiN and TiC, Ag, Cu, Co and Sn came out 0.5 to 1.2 J/m² too high. Pairs that reacted in the laboratory or were disputed were left out, though some are allowed here, such as Co on TiC. The angle was not scored, and the height is unchecked. Those six are all on the rock salt structure. Two that were found later, Cu on Mo₂C and Ag on Ti₂SnC, were missed by 0.1 and 0.2 J/m². The second was calculated to wet fully, so its value is just twice silver's surface energy. The other structures are unchecked, as are films of Sb, Bi and compounds.", "properties": {"work of adhesion": {"bar": "missed, with an error in a change of 1.30 J/m² where at most 0.45 was allowed, on 4 independent changes where 8 were needed", "least_change_taken_as_resolved": "1.5 J/m²"}}}, "known_limit": "The work to part is the strained film's, while the metal's surface energy is the unstrained one. The contact angle, the cap on the work of adhesion and any interface energy therefore mix the two, and may be biased where the strain changes the film's area by over 5%, as it does in this cell. The size of that bias wasn't calculated.", "caution": "Some of these results are doubtful; see the notes after them.", "work_of_adhesion_J_per_m2": 0.26, "work_to_part_J_per_m2": 1.07, "work_to_part_before_sides_relax_J_per_m2": 1.2, "work_to_part_by_PET_MAD_J_per_m2": 0.67, "given_back_as_sides_relax_J_per_m2": {"film": 0.11, "ceramic": 0.02}, "contact_angle_degrees": 0, "metal_surface_energy_J_per_m2": 0.13, "ceramic_surface_energy_mean_of_both_faces_J_per_m2": 3.09, "first_layer_above_highest_ceramic_atom_angstrom": 1.93, "first_layer_to_nearest_ceramic_atom": {"K–Mo": {"least_angstrom": 3.29, "mean_angstrom": 3.39, "film_atoms": 7, "film_atoms_near_the_least": 7, "near_means_within_angstrom": 0.35}, "K–C": {"least_angstrom": 2.91, "mean_angstrom": 3.13, "film_atoms": 7, "film_atoms_near_the_least": 6, "near_means_within_angstrom": 0.35}}, "in_the_top_angstrom_of_a_cell_of_the_bare_face": "3 Mo and 2 C", "area_angstrom2": 146.9, "film_principal_strains": [0.0696, -0.0125], "angle_as_laid_between_film_shortest_in_plane_bond_and_face_shortest_repeat_degrees": 12.3, "k_mesh": [2, 2, 1], "crystals": ["Mo₂C is indexed in Pbcn, with a = 4.718 Å, b = 6.040 Å, c = 5.197 Å, as DFT relaxed it. It started from the Materials Project's entry mp-1552, which PET-MAD relaxed first."], "structure_relaxed_by_PET_MAD": {"cell_angstrom": [[-10.191, 6.978, 0.0], [-10.868, -6.978, 0.0], [0.0, 0.0, 32.891]], "elements": ["Mo", "Mo", "Mo", "Mo", "Mo", "Mo", "Mo", "Mo", "Mo", "C", "C", "C", "C", "C", "C", "Mo", "Mo", "Mo", "Mo", "Mo", "Mo", "C", "C", "C", "C", "C", "C", "Mo", "Mo", "Mo", "Mo", "Mo", "Mo", "Mo", "Mo", "Mo", "Mo", "Mo", "Mo", "Mo", "Mo", "Mo", "Mo", "Mo", "Mo", "C", "C", "C", "C", "C", "C", "Mo", "Mo", "Mo", "Mo", "Mo", "Mo", "C", "C", "C", "C", "C", "C", "Mo", "Mo", "Mo", "Mo", "Mo", "Mo", "Mo", "Mo", "Mo", "Mo", "Mo", "Mo", "Mo", "Mo", "Mo", "Mo", "Mo", "Mo", "C", "C", "C", "C", "C", "C", "Mo", "Mo", "Mo", "Mo", "Mo", "Mo", "C", "C", "C", "C", "C", "C", "Mo", "Mo", "Mo", "Mo", "Mo", "Mo", "Mo", "Mo", "Mo", "K", "K", "K", "K", "K", "K", "K", "K", "K", "K", "K", "K", "K", "K", "K", "K", "K", "K", "K", "K", "K", "K", "K", "K", "K", "K", "K", "K"], "positions_angstrom": [[-11.291, 0.836, 5.5], [-4.272, 0.836, 5.5], [-18.311, 0.836, 5.5], [-8.486, 0.463, 6.064], [-1.466, 0.463, 6.064], [-15.506, 0.463, 6.064], [-6.262, -1.49, 6.278], [-9.433, 5.487, 6.278], [-13.281, -1.49, 6.278], [-9.851, 2.102, 6.064], [-13.7, -4.876, 6.064], [-16.871, 2.102, 6.064], [-11.465, 5.328, 6.086], [-15.313, -1.649, 6.086], [-8.293, -1.649, 6.086], [-3.3, -1.716, 6.608], [-17.339, -1.716, 6.608], [-10.319, -1.716, 6.608], [-11.352, 3.382, 6.91], [-15.2, -3.595, 6.91], [-8.18, -3.595, 6.91], [-13.432, 3.217, 6.891], [-6.412, 3.217, 6.891], [-10.26, -3.76, 6.891], [-4.776, -0.235, 7.039], [-18.816, -0.235, 7.039], [-11.796, -0.235, 7.039], [-8.456, 3.144, 7.264], [-12.304, -3.834, 7.264], [-15.476, 3.144, 7.264], [-13.312, 1.204, 7.472], [-6.292, 1.204, 7.472], [-10.14, -5.774, 7.472], [-10.313, 0.91, 8.03], [-3.293, 0.91, 8.03], [-17.332, 0.91, 8.03], [-11.351, 6.031, 8.271], [-15.2, -0.946, 8.271], [-8.18, -0.946, 8.271], [-5.282, -1.238, 8.809], [-8.453, 5.739, 8.809], [-12.301, -1.238, 8.809], [-13.262, 3.809, 9.06], [-6.242, 3.809, 9.06], [-10.09, -3.168, 9.06], [-13.754, 0.193, 9.286], [-6.734, 0.193, 9.286], [-10.583, -6.784, 9.286], [-5.149, -3.296, 9.286], [-8.32, 3.682, 9.286], [-12.168, -3.296, 9.286], [-10.398, 3.549, 9.51], [-14.247, -3.429, 9.51], [-7.227, -3.429, 9.51], [-8.158, 1.662, 9.878], [-11.999, -5.313, 9.888], [-15.172, 1.663, 9.882], [-10.247, 1.522, 10.068], [-3.214, 1.523, 10.076], [-17.26, 1.517, 10.068], [-11.838, 4.97, 10.078], [-15.688, -2.007, 10.078], [-8.673, -2.008, 10.07], [-12.322, 1.381, 10.305], [-5.288, 1.383, 10.28], [-9.145, -5.598, 10.298], [-3.068, -0.537, 10.534], [-17.114, -0.543, 10.546], [-10.101, -0.539, 10.532], [-10.413, 6.157, 11.074], [-14.262, -0.822, 11.072], [-7.238, -0.832, 11.051], [-5.068, -2.72, 11.32], [-8.236, 4.279, 11.308], [-12.091, -2.706, 11.32], [-12.245, 3.958, 11.904], [-16.082, -3.034, 11.898], [-9.066, -3.027, 11.898], [-10.093, 2.045, 12.1], [-3.053, 2.013, 12.124], [-17.097, 2.019, 12.096], [-3.56, -1.577, 12.288], [-17.596, -1.573, 12.303], [-10.588, -1.575, 12.293], [-12.142, 1.949, 12.448], [-5.112, 1.928, 12.412], [-8.949, -5.034, 12.442], [-14.225, 1.803, 12.553], [-7.196, 1.804, 12.502], [-11.024, -5.174, 12.514], [-5.064, -0.118, 12.694], [-19.094, -0.097, 12.754], [-12.085, -0.097, 12.746], [-10.248, 6.846, 13.304], [-14.096, -0.159, 13.293], [-7.081, -0.124, 13.281], [-8.732, 3.07, 13.281], [-12.549, -3.895, 13.276], [-15.763, 3.097, 13.269], [-2.087, -0.364, 13.124], [-16.13, -0.342, 13.124], [-9.119, -0.311, 13.071], [-10.007, 4.762, 13.343], [-13.874, -2.261, 13.346], [-6.874, -2.206, 13.334], [-4.16, -2.59, 13.87], [-7.274, 4.316, 13.843], [-11.13, -2.595, 13.868], [-11.64, 2.578, 15.406], [-8.93, -0.512, 16.299], [-7.778, -4.657, 15.453], [-14.284, -0.726, 16.305], [-12.002, -5.39, 15.893], [-19.113, -1.505, 16.728], [-5.113, 1.759, 15.408], [-1.543, -0.862, 19.768], [-9.01, 2.28, 19.949], [-6.099, -1.638, 19.586], [-13.463, 1.509, 20.022], [-10.903, -2.701, 19.782], [-17.952, 0.633, 20.117], [-15.443, -3.63, 19.818], [-12.674, 3.835, 23.642], [-9.859, -0.152, 23.642], [-7.044, -4.139, 23.642], [-14.42, -1.148, 23.642], [-11.605, -5.136, 23.642], [-18.981, -2.145, 23.642], [-5.298, 0.845, 23.642], [-1.61, -0.65, 27.391], [-8.986, 2.34, 27.391], [-6.171, -1.647, 27.391], [-13.547, 1.344, 27.391], [-10.732, -2.644, 27.391], [-18.108, 0.347, 27.391], [-15.293, -3.64, 27.391]]}, "structure_relaxed_by_DFT": {"cell_angstrom": [[-10.191, 6.978, 0.0], [-10.868, -6.978, 0.0], [0.0, 0.0, 32.891]], "elements": ["Mo", "Mo", "Mo", "Mo", "Mo", "Mo", "Mo", "Mo", "Mo", "C", "C", "C", "C", "C", "C", "Mo", "Mo", "Mo", "Mo", "Mo", "Mo", "C", "C", "C", "C", "C", "C", "Mo", "Mo", "Mo", "Mo", "Mo", "Mo", "Mo", "Mo", "Mo", "Mo", "Mo", "Mo", "Mo", "Mo", "Mo", "Mo", "Mo", "Mo", "C", "C", "C", "C", "C", "C", "Mo", "Mo", "Mo", "Mo", "Mo", "Mo", "C", "C", "C", "C", "C", "C", "Mo", "Mo", "Mo", "Mo", "Mo", "Mo", "Mo", "Mo", "Mo", "Mo", "Mo", "Mo", "Mo", "Mo", "Mo", "Mo", "Mo", "Mo", "C", "C", "C", "C", "C", "C", "Mo", "Mo", "Mo", "Mo", "Mo", "Mo", "C", "C", "C", "C", "C", "C", "Mo", "Mo", "Mo", "Mo", "Mo", "Mo", "Mo", "Mo", "Mo", "K", "K", "K", "K", "K", "K", "K", "K", "K", "K", "K", "K", "K", "K", "K", "K", "K", "K", "K", "K", "K", "K", "K", "K", "K", "K", "K", "K"], "positions_angstrom": [[-11.291, 0.836, 5.5], [-4.272, 0.836, 5.5], [-18.311, 0.836, 5.5], [-8.486, 0.463, 6.064], [-1.466, 0.463, 6.064], [-15.506, 0.463, 6.064], [-6.262, -1.49, 6.278], [-9.433, 5.487, 6.278], [-13.281, -1.49, 6.278], [-9.851, 2.102, 6.064], [-13.7, -4.876, 6.064], [-16.871, 2.102, 6.064], [-11.465, 5.328, 6.086], [-15.313, -1.649, 6.086], [-8.293, -1.649, 6.086], [-3.3, -1.716, 6.608], [-17.339, -1.716, 6.608], [-10.319, -1.716, 6.608], [-11.352, 3.382, 6.91], [-15.2, -3.595, 6.91], [-8.18, -3.595, 6.91], [-13.432, 3.217, 6.891], [-6.412, 3.217, 6.891], [-10.26, -3.76, 6.891], [-4.776, -0.235, 7.039], [-18.816, -0.235, 7.039], [-11.796, -0.235, 7.039], [-8.456, 3.144, 7.264], [-12.304, -3.834, 7.264], [-15.476, 3.144, 7.264], [-13.312, 1.204, 7.472], [-6.292, 1.204, 7.472], [-10.14, -5.774, 7.472], [-10.313, 0.91, 8.03], [-3.293, 0.91, 8.03], [-17.332, 0.91, 8.03], [-11.351, 6.031, 8.271], [-15.2, -0.946, 8.271], [-8.18, -0.946, 8.271], [-5.282, -1.238, 8.809], [-8.453, 5.739, 8.809], [-12.301, -1.238, 8.809], [-13.262, 3.809, 9.06], [-6.242, 3.809, 9.06], [-10.09, -3.168, 9.06], [-13.754, 0.193, 9.286], [-6.734, 0.193, 9.286], [-10.583, -6.784, 9.286], [-5.149, -3.296, 9.286], [-8.32, 3.682, 9.286], [-12.168, -3.296, 9.286], [-10.398, 3.549, 9.51], [-14.247, -3.429, 9.51], [-7.227, -3.429, 9.51], [-8.147, 1.659, 9.866], [-11.995, -5.318, 9.872], [-15.163, 1.661, 9.872], [-10.24, 1.524, 10.064], [-3.214, 1.523, 10.076], [-17.255, 1.523, 10.065], [-11.848, 4.963, 10.092], [-15.696, -2.015, 10.087], [-8.678, -2.017, 10.085], [-12.334, 1.387, 10.318], [-5.302, 1.386, 10.314], [-9.156, -5.591, 10.314], [-3.091, -0.551, 10.55], [-17.128, -0.547, 10.547], [-10.111, -0.548, 10.537], [-10.391, 6.15, 11.077], [-14.245, -0.827, 11.073], [-7.221, -0.83, 11.064], [-5.073, -2.701, 11.32], [-8.241, 4.29, 11.311], [-12.094, -2.702, 11.322], [-12.287, 3.978, 11.898], [-16.129, -3.001, 11.892], [-9.111, -3.001, 11.893], [-10.112, 2.048, 12.079], [-3.076, 2.036, 12.103], [-17.119, 2.042, 12.078], [-3.6, -1.575, 12.338], [-17.633, -1.558, 12.326], [-10.625, -1.572, 12.319], [-12.155, 1.962, 12.462], [-5.132, 1.959, 12.441], [-8.964, -5.012, 12.465], [-14.238, 1.826, 12.524], [-7.222, 1.828, 12.502], [-11.043, -5.148, 12.493], [-5.084, -0.094, 12.728], [-19.115, -0.082, 12.755], [-12.101, -0.09, 12.739], [-10.272, 6.863, 13.317], [-14.124, -0.148, 13.28], [-7.112, -0.123, 13.284], [-8.764, 3.093, 13.308], [-12.564, -3.879, 13.322], [-15.776, 3.098, 13.312], [-2.106, -0.314, 13.075], [-16.152, -0.299, 13.079], [-9.146, -0.286, 13.029], [-10.089, 4.748, 13.294], [-13.932, -2.267, 13.297], [-6.92, -2.228, 13.289], [-4.196, -2.591, 13.912], [-7.323, 4.337, 13.877], [-11.169, -2.58, 13.913], [-11.473, 2.36, 15.34], [-8.003, -0.128, 16.111], [-7.836, -4.678, 15.414], [-14.303, -0.43, 16.173], [-12.118, -5.512, 15.832], [-19.592, -1.413, 16.655], [-4.855, 2.214, 15.345], [-1.592, -0.65, 19.929], [-8.875, 2.303, 19.951], [-5.911, -1.81, 19.537], [-13.364, 1.456, 20.019], [-10.786, -2.597, 19.28], [-17.988, 0.576, 20.064], [-15.375, -3.56, 19.799], [-12.668, 3.865, 23.564], [-9.852, -0.122, 23.564], [-7.037, -4.109, 23.564], [-14.414, -1.118, 23.564], [-11.598, -5.106, 23.564], [-18.975, -2.115, 23.564], [-5.292, 0.875, 23.564], [-1.604, -0.62, 27.312], [-8.98, 2.37, 27.312], [-6.164, -1.617, 27.312], [-13.541, 1.374, 27.312], [-10.726, -2.614, 27.312], [-18.102, 0.377, 27.312], [-15.287, -3.61, 27.312]]}, "work_of_adhesion_is_capped": "The calculated work to part is larger than the metal's own work of cohesion, so the work of adhesion is the latter. The work to part is the interface's, and a margin of under about 0.1 J/m² doesn't settle which would break first.", "notes_on_the_results": {"warnings": ["The first layer's atoms have moved sideways against one another by 1.3 Å in rms, so that layer has turned or rearranged under the rest of the film, and the results are for that structure. In PET-MAD this placing takes 0.67 J/m² to part, against a median of 0.67 for all 16."]}, "run_times": ["search of a film's placings with PET-MAD (136 atoms): 70 s on 16 vCPUs (AMD EPYC).", "r²SCAN+rVV10 relaxation of a slab, 5 runs (28 to 136 atoms): 25 to 677 s each on 16 vCPUs (AMD EPYC, Intel Xeon)."]}